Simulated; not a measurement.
{"formula": "SrLuCuS3", "space_group": "Cmcm", "property": "spin–orbit splittings at the band edges", "method": {"name": "r²SCAN with spin–orbit coupling", "program": "dft", "known_error": "In our tests on 11 semiconductors with no atom heavier than tellurium, r²SCAN's split-off energies were typically 5% under the measured ones (in Carrier and Wei, arXiv:cond-mat/0403409), while its gaps are usually too narrow, and its spin splittings have had only one test against measurement (Sakano et al., arXiv:1205.3005)."}, "notes": ["The bands, and so the gap, were made self-consistent with spin–orbit coupling, with no atom moved.", "The crystal has an inversion, which with time reversal keeps every level twofold, so no band's spins are split.", "Coordinates of k are in the reciprocal axes of the conventional cell.", "The remaining notes are on the crystal's structure and ground state.", "r²SCAN puts Cu's and Ag's filled d levels too high, so such a compound's gap is typically 0.6 to 1.1 eV too narrow, and can close."], "values": {"r²SCAN_gap_without_the_coupling_eV": 1.55, "r²SCAN_gap_with_the_coupling_eV": 1.55, "valence_top_at": "Γ", "conduction_bottom_at": "zone-boundary point k = (0, 1, 0)", "valence_spin_splitting_meV": 0, "valence_spin_splitting_coefficient_α_eV_Å": 0, "conduction_spin_splitting_meV": 0, "conduction_spin_splitting_coefficient_α_eV_Å": 0}, "structure": {"cell": {"a": 3.889, "b": 12.977, "c": 10.01}, "sites": [["Sr", "4c", 0, 0.2518, 0.25], ["Lu", "4a", 0, 0, 0], ["Cu", "4c", 0, 0.5283, 0.25], ["S", "4c", 0, 0.9256, 0.25], ["S", "8f", 0, 0.3653, 0.5648]], "relaxed_in": "r²SCAN", "starting_structure": "a measured one from the Crystallography Open Database"}, "ground_state": {"method": "r²SCAN", "program": "dft", "energy_above_hull_meV_per_atom": 0, "magnetic_order": "none"}, "notes_on_the_results": {"notes": ["Without the coupling, the valence edge at Γ has three levels within 193 meV. With it, the second pair of levels there lies 63 meV lower than the first, and the third 192 meV lower. The closest fit to one threefold level has a split-off energy of under 1 meV. That doesn't count as a value, since unrelated levels can fit so small an energy by chance.", "Without the coupling, the conduction edge isn't a threefold level that lies clear of the other bands, so it gets no split-off energy.", "The remaining notes are on the crystal's structure and ground state.", "An estimate puts this formula's other structure higher. It rests on a stored DFT result in the DFT code's r²SCAN+rVV10, shifted by a fit to the scale of the DFT code's r²SCAN. Only the shift depends on a structure that a learned potential relaxed."]}, "run_times": {"this_property": ["r²SCAN+SOC single point with band energies (12 atoms, 48 k-points, with a search for the band edges over many further k-points): 16 s on 16 vCPUs (AMD EPYC)."]}}